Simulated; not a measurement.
{"formula": "Ni5Al2", "space_group": "Cccm", "property": "optical response and colour of a metal", "method": {"name": "r²SCAN", "program": "dft", "known_error": "In our tests on 21 metals, its reflectance near 633 nm missed the measured one by 4 percentage points in the median, but by 19 to 28 in copper, TiN and AuAl₂, and in an earlier test by 38 in VN."}, "notes": ["The spectrum is that of independent particles, without local fields or spin–orbit coupling. The free electrons' damping isn't calculated, but taken as 0.1 eV. The transitions between bands are smeared by 0.1 eV, and their lifetimes, which would smooth peaks and dips, are left out.", "A reflectance is a flat surface's at normal incidence, and the colour is that of its mirror reflection in daylight. They and ε are means over polarisations. The film is free-standing and has that mean ε, and the sunlight is AM1.5G. The sphere is far smaller than the wavelength, and a value for a range is a mean over photon energy.", "The lowest plasmon is taken as the first energy at which ε₁ rises through zero with an ε₂ under 2, or under 5 if that zero is sharp. The strongest peak of energy loss can lie far higher. Over 8 eV ε₁ often grazes zero, so the plasmon can be many eV wide, and another zero could have counted. Its energy hasn't been tested against measurement."], "structure": {"cell": {"a": 5.81, "b": 10.927, "c": 5.062}, "sites": [["Ni", "4a", 0, 0, 0.25], ["Ni", "8h", 0, 0.2315, 0.25], ["Ni", "8l", 0.2175, 0.3816, 0], ["Al", "8l", 0.2006, 0.6073, 0]], "relaxed_in": "r²SCAN", "starting_structure": "a calculated one from the Alexandria database"}, "values": {"unscreened_plasma_energy_of_free_electrons_eV": 2.9, "least_unscreened_plasma_energy_over_polarisations_eV": 2.56, "polarisation_of_plasmon_and_onset": "along a", "lowest_plasmon_eV": 16.86, "interband_onset_eV": null, "reflectance_percent": {"450 nm": 55, "550 nm": 61, "633 nm": 65, "650 nm": 65}, "permittivity_at_633_nm": {"ε1": -9.8, "ε2": 20}, "interband_ε2": {"0.5 eV": 105, "0.75 eV": 62, "1 eV": 46, "1.25 eV": 38, "1.5 eV": 31, "2 eV": 19, "3 eV": 9.3, "5 eV": 10}, "plasmonic_quality_−ε1/ε2_at_633_nm": 0.49, "colour_CIELAB": {"L*": 83, "a*": 0, "b*": 6, "C*": 6}, "sunlight_absorbed_by_an_opaque_piece_percent": 36, "daylight_through_a_10_nm_film_percent": 25, "width_of_hyperbolic_range_eV": 0.0, "absorption_of_a_small_sphere_in_water_um2_per_um3": {"400 to 700 nm": 20, "700 to 1350 nm": 4.1}, "mean_interband_ε2_from_800_to_2500_nm": 52}, "ground_state": {"method": "r²SCAN", "program": "dft", "energy_above_hull_meV_per_atom": 105, "magnetic_order": "none"}, "notes_on_the_results": {"notes": ["The free electrons' plasma energy is 2.90 eV (3.3 along a, 2.6 along b and 2.8 along c). The plasmon is given for light polarised along a, where the crystal conducts best. That polarisation's ε₁ first rises through zero at 3.76 eV, but with an ε₂ of 7.5 that is too damped to count as a plasmon. The lowest zero that is sharp, or has little loss, is the plasmon at 16.86 eV.", "Up to 8 eV, the mean ε₂ of the transitions between bands has a local peak of 10 at 5.0 eV. For light polarised along a, the ε₂ of the transitions between bands is already over 1 at 0.3 eV, the lowest energy that is looked at, so no onset is given. A clear window, in which it stays under 1 just above the plasmon, is looked for only where the plasmon lies under 5 eV.", "At 633 nm, depending on the polarisation, it reflects 63% along a, 65% along b and 66% along c, a contrast of 3 points.", "Between 0.5 and 5 eV, a small sphere of it in water absorbs with its most prominent peak at 3.57 eV, where its cross-section for each volume is 49 μm² per μm³ and ε is −1.7 + 6.0i for the polarisation that absorbs most. The sphere's plasmon needs ε₁ near −3.5 and a small ε₂.", "From 4.96 eV to 5.29 eV, ε₁ is negative for one polarisation and positive for another, and that is the widest of several such stretches. But to count as hyperbolic it has to be larger in size than ε₂ in both, and no such range is 0.05 eV wide. Within that stretch it comes nearest at 5.07 eV, where ε is −0.21 + 10i along a, 1.4 + 9.3i along b and −1.6 + 11i along c."]}, "run_times": {"this_property": ["r²SCAN single point with independent-particle optics (14 atoms, 360 k-points, 180-point k-mesh for the optics, 201 bands, k·p interpolation between the k-points): 4.2 min on 4 vCPUs (Intel Xeon)."]}}